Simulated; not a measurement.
{"formula": "Rb2CdH4", "space_group": "Pnma", "property": "spin–orbit splittings at the band edges", "method": {"name": "r²SCAN with spin–orbit coupling", "program": "dft", "known_error": "In our tests on 11 semiconductors with no atom heavier than tellurium, r²SCAN's split-off energies were typically 5% under the measured ones (in Carrier and Wei, arXiv:cond-mat/0403409), while its gaps are usually too narrow, and its spin splittings have had only one test against measurement (Sakano et al., arXiv:1205.3005)."}, "notes": ["The bands, and so the gap, were made self-consistent with spin–orbit coupling, with no atom moved.", "The crystal has an inversion, which with time reversal keeps every level twofold, so no band's spins are split.", "Coordinates of k are in the reciprocal axes of the conventional cell.", "The remaining notes are on the crystal's structure and ground state.", "The gap in r²SCAN is typically 20 to 30% too narrow, by our tests."], "structure": {"cell": {"a": 8.321, "b": 6.248, "c": 11.015}, "sites": [["Rb", "4c", 0.0155, 0.25, 0.1899], ["Rb", "4c", 0.3381, 0.25, 0.9084], ["Cd", "4c", 0.2646, 0.25, 0.5811], ["H", "4c", 0.193, 0.25, 0.4232], ["H", "4c", 0.4828, 0.25, 0.59], ["H", "8d", 0.1835, 0.0106, 0.6538]], "relaxed_in": "r²SCAN", "starting_structure": "a guess, made by putting other elements into another crystal's structure, and relaxing or resizing it with learned potentials"}, "values": {"r²SCAN_gap_without_the_coupling_eV": 4.34, "r²SCAN_gap_with_the_coupling_eV": 4.34, "valence_top_at": "near k = (0, 0.21, 0)", "conduction_bottom_at": "near k = (0, 0.35, 0)", "valence_spin_splitting_meV": 0, "valence_spin_splitting_coefficient_α_eV_Å": 0, "conduction_spin_splitting_meV": 0, "conduction_spin_splitting_coefficient_α_eV_Å": 0}, "ground_state": {"method": "r²SCAN", "program": "dft", "energy_above_hull_meV_per_atom": 0, "magnetic_order": "none"}, "notes_on_the_results": {"notes": ["Without the coupling, neither edge is a threefold level that lies clear of the other bands, so no split-off energy is given."]}, "run_times": {"this_property": ["r²SCAN+SOC single point with band energies (28 atoms, 16 k-points, with a search for the band edges over many further k-points): 31 s on 16 vCPUs (Intel Xeon)."]}}